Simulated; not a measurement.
{"series": "Ions by the loss of Ph from SiHₙPh, in the gas", "what_changes": "the number of H ligands, n", "about": "These values are gathered from the members' own records, and the series may have further members that aren't given here. A pair of members is compared in the methods that have both. The methods disagree on it if two put it in opposite orders, each by more than any stated margin, and it's otherwise too close to tell if one is within that margin. Signs are counted likewise. A percentage is null where the mean size is within the margin. Agreement between methods doesn't show that they're right.", "quantities": [{"quantity": "the threshold at 0 K of dissociative attachment, with the electron on what is lost, in eV", "methods_and_checks": ["A threshold is the least energy that an electron has to bring for the parts at rest, with no barrier or resonance calculated, and a negative one means that the step gives out energy. Single points in PySCF, in a triple-zeta basis with diffuse functions (quadruple zeta for CCSD(T)), on ωB97X-D3(BJ) structures, with a shared spin–orbit shift and, unless the value is vertical, zero-point energy. A member may never have been made. Each ion has the lowest form that any start reached. Other isomers weren't searched for, and may lie lower. Thresholds of attachment aren't checked against measurements."], "members": [{"member": "e⁻ + SiPh → Si + Ph⁻", "ωB97M-V": 2.46, "PBE0-D3(BJ)": 2.61, "r²SCAN-D4": 2.53, "B2GP-PLYP-D3(BJ)": 2.54, "CCSD(T)": 2.42}, {"member": "e⁻ + SiH2Ph → SiH2 + Ph⁻", "ωB97M-V": 2.03, "PBE0-D3(BJ)": 2.49, "r²SCAN-D4": 2.55, "B2GP-PLYP-D3(BJ)": 2.28, "CCSD(T)": 2.13}, {"member": "e⁻ + SiH3Ph → SiH3 + Ph⁻", "ωB97M-V": 3.08, "PBE0-D3(BJ)": 3.07, "r²SCAN-D4": 2.95, "B2GP-PLYP-D3(BJ)": 3.11, "CCSD(T)": 3.04}], "agreement": {"margin": 0.05, "all methods": {"on_each_member's_sign": {"agree": 3, "disagree": 0}, "on_each_pair's_order": {"agree": 2, "disagree": 0, "too_close_to_tell": 1}}, "PBE0-D3(BJ) against ωB97M-V": {"on_each_member's_sign": {"agree": 3, "disagree": 0}, "on_each_pair's_order": {"agree": 3, "disagree": 0}, "mean_difference": 0.2, "mean_absolute_difference_as_percent_of_the_mean_size": 8.2, "mean_absolute_difference_in_changes_between_members_as_percent_of_their_mean_size": 44.8}, "r²SCAN-D4 against ωB97M-V": {"on_each_member's_sign": {"agree": 3, "disagree": 0}, "on_each_pair's_order": {"agree": 2, "disagree": 0, "too_close_to_tell": 1}, "mean_difference": 0.153, "mean_absolute_difference_as_percent_of_the_mean_size": 9.5, "mean_absolute_difference_in_changes_between_members_as_percent_of_their_mean_size": 61.9}, "B2GP-PLYP-D3(BJ) against ωB97M-V": {"on_each_member's_sign": {"agree": 3, "disagree": 0}, "on_each_pair's_order": {"agree": 3, "disagree": 0}, "mean_difference": 0.12, "mean_absolute_difference_as_percent_of_the_mean_size": 4.8, "mean_absolute_difference_in_changes_between_members_as_percent_of_their_mean_size": 21.0}, "CCSD(T) against ωB97M-V": {"on_each_member's_sign": {"agree": 3, "disagree": 0}, "on_each_pair's_order": {"agree": 3, "disagree": 0}, "mean_difference": 0.00667, "mean_absolute_difference_as_percent_of_the_mean_size": 2.4, "mean_absolute_difference_in_changes_between_members_as_percent_of_their_mean_size": 13.3}}}, {"quantity": "the threshold at 0 K of dissociative ionisation, in eV", "methods_and_checks": ["A threshold is the least energy that an electron has to bring for the parts at rest, with no barrier or resonance calculated, and a negative one means that the step gives out energy. Single points in PySCF, in a triple-zeta basis with diffuse functions (quadruple zeta for CCSD(T)), on ωB97X-D3(BJ) structures, with a shared spin–orbit shift and, unless the value is vertical, zero-point energy. A member may never have been made. Each ion has the lowest form that any start reached. Other isomers weren't searched for, and may lie lower. The check that follows covers only the members that are marked as within it. On 16 measured thresholds of dissociative ionisation (of halomethanes, three hydrides and three carbonyls), ωB97M-V is off by a mean of 0.25 eV (2.1%), which passes the limit of 3% that was set beforehand, as do its trends."], "members": [{"member": "e⁻ + SiPh → Si⁺ + Ph + 2 e⁻", "ωB97M-V": 11.48, "PBE0-D3(BJ)": 11.72, "r²SCAN-D4": 11.67, "B2GP-PLYP-D3(BJ)": 11.6, "CCSD(T)": 11.65}, {"member": "e⁻ + SiH2Ph → SiH2⁺ + Ph + 2 e⁻", "ωB97M-V": 12.2, "PBE0-D3(BJ)": 12.33, "r²SCAN-D4": 12.28, "B2GP-PLYP-D3(BJ)": 12.24, "CCSD(T)": 12.35}, {"member": "e⁻ + SiH3Ph → SiH3⁺ + Ph + 2 e⁻", "ωB97M-V": 12.17, "PBE0-D3(BJ)": 12.21, "r²SCAN-D4": 12.14, "B2GP-PLYP-D3(BJ)": 12.18, "CCSD(T)": 12.26}], "agreement": {"margin": 0.05, "all methods": {"on_each_member's_sign": {"agree": 3, "disagree": 0}, "on_each_pair's_order": {"agree": 2, "disagree": 0, "too_close_to_tell": 1}}, "PBE0-D3(BJ) against ωB97M-V": {"on_each_member's_sign": {"agree": 3, "disagree": 0}, "on_each_pair's_order": {"agree": 2, "disagree": 0, "too_close_to_tell": 1}, "mean_difference": 0.137, "mean_absolute_difference_as_percent_of_the_mean_size": 1.1, "mean_absolute_difference_in_changes_between_members_as_percent_of_their_mean_size": 27.8}, "r²SCAN-D4 against ωB97M-V": {"on_each_member's_sign": {"agree": 3, "disagree": 0}, "on_each_pair's_order": {"agree": 2, "disagree": 0, "too_close_to_tell": 1}, "mean_difference": 0.08, "mean_absolute_difference_as_percent_of_the_mean_size": 0.8, "mean_absolute_difference_in_changes_between_members_as_percent_of_their_mean_size": 30.6}, "B2GP-PLYP-D3(BJ) against ωB97M-V": {"on_each_member's_sign": {"agree": 3, "disagree": 0}, "on_each_pair's_order": {"agree": 2, "disagree": 0, "too_close_to_tell": 1}, "mean_difference": 0.0567, "mean_absolute_difference_as_percent_of_the_mean_size": 0.5, "mean_absolute_difference_in_changes_between_members_as_percent_of_their_mean_size": 15.3}, "CCSD(T) against ωB97M-V": {"on_each_member's_sign": {"agree": 3, "disagree": 0}, "on_each_pair's_order": {"agree": 2, "disagree": 0, "too_close_to_tell": 1}, "mean_difference": 0.137, "mean_absolute_difference_as_percent_of_the_mean_size": 1.1, "mean_absolute_difference_in_changes_between_members_as_percent_of_their_mean_size": 11.1}}}, {"quantity": "the threshold at 0 K of dissociative attachment, with the electron on what remains, in eV", "methods_and_checks": ["A threshold is the least energy that an electron has to bring for the parts at rest, with no barrier or resonance calculated, and a negative one means that the step gives out energy. Single points in PySCF, in a triple-zeta basis with diffuse functions (quadruple zeta for CCSD(T)), on ωB97X-D3(BJ) structures, with a shared spin–orbit shift and, unless the value is vertical, zero-point energy. A member may never have been made. Each ion has the lowest form that any start reached. Other isomers weren't searched for, and may lie lower. Thresholds of attachment aren't checked against measurements."], "members": [{"member": "e⁻ + SiPh → Si⁻ + Ph", "ωB97M-V": 2.3, "PBE0-D3(BJ)": 2.09, "r²SCAN-D4": 1.86, "B2GP-PLYP-D3(BJ)": 2.35, "CCSD(T)": 2.13}, {"member": "e⁻ + SiH2Ph → SiH2⁻ + Ph", "ωB97M-V": 2.18, "PBE0-D3(BJ)": 2.16, "r²SCAN-D4": 2.03, "B2GP-PLYP-D3(BJ)": 2.32, "CCSD(T)": 2.18}, {"member": "e⁻ + SiH3Ph → SiH3⁻ + Ph", "ωB97M-V": 2.75, "PBE0-D3(BJ)": 2.67, "r²SCAN-D4": 2.53, "B2GP-PLYP-D3(BJ)": 2.92, "CCSD(T)": 2.79}], "agreement": {"margin": 0.05, "all methods": {"on_each_member's_sign": {"agree": 3, "disagree": 0}, "on_each_pair's_order": {"agree": 2, "disagree": 1}}, "PBE0-D3(BJ) against ωB97M-V": {"on_each_member's_sign": {"agree": 3, "disagree": 0}, "on_each_pair's_order": {"agree": 2, "disagree": 1}, "mean_difference": -0.103, "mean_absolute_difference_as_percent_of_the_mean_size": 4.3, "mean_absolute_difference_in_changes_between_members_as_percent_of_their_mean_size": 33.3}, "r²SCAN-D4 against ωB97M-V": {"on_each_member's_sign": {"agree": 3, "disagree": 0}, "on_each_pair's_order": {"agree": 2, "disagree": 1}, "mean_difference": -0.27, "mean_absolute_difference_as_percent_of_the_mean_size": 11.2, "mean_absolute_difference_in_changes_between_members_as_percent_of_their_mean_size": 50.9}, "B2GP-PLYP-D3(BJ) against ωB97M-V": {"on_each_member's_sign": {"agree": 3, "disagree": 0}, "on_each_pair's_order": {"agree": 2, "disagree": 0, "too_close_to_tell": 1}, "mean_difference": 0.12, "mean_absolute_difference_as_percent_of_the_mean_size": 5.0, "mean_absolute_difference_in_changes_between_members_as_percent_of_their_mean_size": 21.1}, "CCSD(T) against ωB97M-V": {"on_each_member's_sign": {"agree": 3, "disagree": 0}, "on_each_pair's_order": {"agree": 2, "disagree": 0, "too_close_to_tell": 1}, "mean_difference": -0.0433, "mean_absolute_difference_as_percent_of_the_mean_size": 2.9, "mean_absolute_difference_in_changes_between_members_as_percent_of_their_mean_size": 36.8}}}]}